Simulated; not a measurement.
{"material": "amorphous SiO₂/largely crystalline HfO₂ with an oxide layer of 75% Ce and 25% Nb", "family": "dipole layers between amorphous silica and largely crystalline hafnia", "design": {"dopant": "Nb", "codopant": "Ce", "share": 75}, "added_cations_1e14_per_cm2": {"Ce": 5.44, "Nb": 1.81}, "method": "Learned potentials made this structure. NEP89 quenched the two films, and PET-MAD relaxed them, and then, with every mass set to 25 u, melted the middle of the stack at 5000 K, held it at 3200 K for 4.5 ps, cooled it to 1400 K in 9 ps and then to 100 K, and relaxed it. r²SCAN at 500 eV (PAW, Γ point, dipole correction) then relaxed it for up to 12 steps, towards 0.12 eV/Å. Atoms tagged 0 stayed where the potentials put them, and those tagged 2 moved as one body. The undoped stacks' and crystalline oxides' values were calculated beforehand in the DFT code, with the same PAW files. A threshold shift is the vacuum step of a blank, which is the same stack with a layer of HfO₂, less this stack's.", "check_against_measurements": "This method missed its check: for six elements, differences between mean shifts were 0.32 V off, where 0.25 was allowed and predicting no change gives 0.44. That supports a large change's direction, and not its size. The other quantities are unchecked. No measured shift was compared for Ce. No measured shift was compared for Nb.", "limits": "There is no silicon channel, gate metal or fixed charge, and the layer was put at the interface by hand. The potentials have no explicit long-range electrostatics. PET-MAD's energies favour large dipoles more than r²SCAN's do, so it probably exaggerates differences between layers. The slab's free faces can set its gap. The melt's height is fixed by an assumed volume for each oxide, which the added thickness mostly repeats.", "note": "This is one small glass. Its step scatters from glass to glass by 0.6 to 1.2 V, depending on the layer, so only the mean of many is a prediction. A state's shares are as the DFT code divides it among the atoms, and another division would give other shares.", "zero_of_the_shifts": "The blank only adds HfO₂ to HfO₂, which should shift nothing, yet its vacuum step lies 0.26 ± 0.05 V from that of the stack with no layer, for an unknown cause. So the zero of these shifts is unsure by about that much, and those from the blank were mostly more negative than the measured ones.", "threshold_shift_of_all_cells_V": {"mean": -0.548, "standard_error": 0.058, "cells": 121, "mean_from_the_stack_with_no_layer": -0.285}, "r2SCAN": {"vacuum_step_hafnia_less_silica_eV": -0.284, "slab_gap_eV": 0.694, "highest_filled_state_shares": {"Si": 0.0, "O": 0.96, "Hf": 0.04, "Nb": 0.0, "Ce": 0.0}, "lowest_empty_state_shares": {"Si": 0.0, "O": 0.04, "Hf": 0.0, "Nb": 0.0, "Ce": 0.96}, "threshold_shift_V": -0.678, "largest_force_left_eV_per_angstrom": 0.095, "dopants": {"Ce": {"effective_coordination_number": 5.58, "oxygen_bond_angstrom": 2.274, "share_of_its_oxygens_on_Si": 0.54, "share_of_its_oxygens_on_Hf": 0.39}, "Nb": {"effective_coordination_number": 4.94, "oxygen_bond_angstrom": 1.945, "share_of_its_oxygens_on_Si": 0.09, "share_of_its_oxygens_on_Hf": 0.73}}, "Si_O_Si_bridges": 40, "oxygens_on_one_Si": 16, "O_O_bonds": 0}, "structure_from_the_learned_potentials": {"cell_angstrom": [10.5, 10.5, 29.0], "elements": "Si O Si O O Si Si O Si O O O O Si O Si O O O O Si O Si O O Si Si Si O O O O Si O O Si O O O Si O O O Si O Si O O O O O O O Si Si O O O O O O O Si Si Si O Si O O Si O O Hf Hf Hf Hf Hf O O O Hf Hf O Hf Hf O O O O O O Hf O O O O O O Hf Hf O Hf O O O O O O Hf O O O Hf O Hf O Hf Hf O O O O O Hf O Hf O O O O O Hf Hf O Hf Hf O O O O O O O O Nb O O Ce O Ce O O O O Ce Nb O O O O O O O Ce O Ce O O Ce", "tags": "1111001010010000000001011110000101010010101000101011001100011111111100112221222221112211211212121111121211121212221211212212121212211221211121221111111111111111111111111", "positions_angstrom": [[6.886, 4.744, 8.818], [8.959, 6.877, 11.788], [1.217, 5.88, 8.896], [0.988, 4.396, 13.177], [0.617, 8.298, 5.527], [5.634, 7.336, 8.208], [7.114, 4.411, 11.578], [6.863, 6.361, 8.658], [7.688, 10.156, 11.598], [8.092, 10.269, 7.604], [0.619, 5.64, 5.663], [4.784, 7.906, 9.446], [3.835, 1.949, 5.037], [0.667, 4.243, 6.493], [4.625, 6.351, 7.382], [8.202, 0.136, 6.009], [4.425, 3.103, 7.279], [7.179, 9.641, 5.197], [0.771, 4.534, 8.092], [8.822, 2.155, 8.238], [4.677, 1.736, 8.117], [5.378, 4.326, 9.259], [8.435, 2.931, 6.871], [2.355, 8.929, 9.591], [6.695, 0.447, 12.584], [4.228, 3.382, 14.27], [4.686, 3.372, 10.396], [1.352, 7.004, 6.123], [7.817, 1.752, 5.886], [5.42, 7.312, 5.036], [9.778, 3.491, 6.171], [0.571, 0.278, 10.185], [3.579, 0.453, 5.68], [0.108, 5.892, 10.057], [2.006, 3.444, 6.06], [3.323, 7.731, 10.107], [9.753, 10.49, 5.529], [1.272, 7.04, 7.757], [0.953, 7.325, 12.082], [5.799, 8.831, 5.602], [9.244, 10.08, 12.099], [2.869, 7.014, 5.575], [5.884, 3.302, 11.526], [7.788, 0.97, 8.652], [6.238, 1.427, 8.441], [0.658, 9.84, 6.025], [7.819, 4.32, 10.081], [2.009, 0.063, 5.47], [10.278, 8.401, 9.844], [0.725, 9.852, 7.634], [7.848, 0.389, 10.148], [1.645, 9.212, 15.601], [3.978, 0.544, 7.258], [3.627, 3.347, 5.883], [7.398, 7.177, 12.204], [10.48, 1.968, 12.168], [5.976, 8.555, 7.195], [4.214, 4.76, 5.284], [7.401, 4.099, 7.394], [2.974, 3.713, 15.281], [4.236, 3.098, 19.395], [1.26, 10.426, 12.814], [10.297, 7.207, 10.961], [0.859, 9.486, 9.239], [7.803, 10.154, 16.204], [4.158, 2.012, 9.636], [0.106, 0.409, 11.75], [2.724, 6.462, 14.799], [4.566, 9.791, 5.119], [4.319, 6.324, 5.779], [3.328, 3.966, 11.017], [6.494, 5.958, 11.613], [6.764, 4.612, 22.432], [9.352, 2.859, 23.531], [4.101, 9.861, 23.524], [1.424, 6.403, 19.458], [9.354, 9.858, 23.528], [8.205, 1.112, 23.956], [5.355, 6.36, 21.948], [2.634, 6.361, 22.144], [1.518, 4.612, 22.435], [5.501, 4.399, 18.625], [4.401, 4.739, 13.416], [8.581, 2.704, 19.705], [9.351, 6.358, 23.53], [5.395, 4.615, 23.907], [0.558, 4.873, 15.932], [1.856, 4.676, 20.367], [0.145, 8.114, 23.897], [0.031, 2.907, 19.092], [5.664, 2.859, 14.812], [1.518, 8.112, 22.427], [6.76, 8.08, 20.146], [8.204, 4.612, 23.959], [9.132, 0.724, 19.871], [0.144, 4.607, 23.905], [10.366, 7.264, 14.797], [0.975, 9.721, 17.966], [2.272, 0.256, 16.781], [0.076, 3.254, 17.02], [1.539, 6.822, 17.448], [6.767, 8.107, 22.429], [6.353, 6.375, 18.349], [2.631, 2.864, 22.147], [4.331, 0.564, 16.491], [6.017, 2.855, 17.518], [8.559, 2.93, 17.669], [0.106, 2.854, 21.949], [2.103, 2.842, 19.572], [7.885, 6.358, 22.137], [3.602, 6.971, 19.424], [5.352, 2.87, 21.948], [6.768, 1.112, 22.429], [2.631, 9.862, 22.136], [7.436, 10.017, 19.671], [5.394, 1.113, 23.896], [4.932, 1.242, 18.36], [0.283, 9.95, 19.838], [8.205, 8.105, 23.956], [4.842, 8.047, 17.064], [7.88, 2.863, 22.142], [2.954, 8.115, 23.954], [8.597, 7.333, 17.17], [4.102, 2.863, 23.534], [1.276, 8.193, 20.302], [1.515, 1.111, 22.43], [6.743, 1.4, 20.049], [2.954, 1.11, 23.955], [9.347, 9.776, 16.141], [0.103, 9.863, 21.943], [5.395, 8.112, 23.9], [10.497, 8.191, 16.52], [7.451, 3.044, 15.907], [2.954, 4.615, 23.964], [4.103, 6.362, 23.533], [8.323, 6.851, 19.091], [5.354, 9.857, 21.941], [1.419, 1.054, 20.373], [9.386, 3.174, 15.177], [7.227, 4.345, 19.871], [0.11, 6.357, 21.95], [7.269, 10.321, 17.74], [0.145, 1.107, 23.903], [7.877, 9.859, 22.147], [5.033, 7.91, 18.86], [3.58, 2.034, 13.561], [9.106, 8.699, 19.467], [1.225, 2.378, 13.799], [8.137, 4.265, 12.809], [6.53, 6.995, 15.885], [2.617, 6.255, 9.706], [5.124, 9.853, 19.156], [7.416, 7.017, 13.821], [1.91, 3.931, 17.808], [2.143, 8.543, 13.62], [2.528, 5.387, 16.324], [9.999, 5.889, 19.175], [3.521, 7.602, 11.708], [1.08, 1.703, 16.121], [6.78, 9.156, 15.414], [7.086, 8.625, 11.552], [2.928, 1.227, 18.433], [7.464, 5.076, 15.753], [9.479, 5.35, 14.188], [4.252, 5.242, 17.149], [5.385, 0.45, 14.269], [4.011, 9.469, 13.937], [7.428, 1.055, 15.469], [2.752, 5.501, 12.316]]}, "structure_after_r2SCAN": {"cell_angstrom": [10.5, 10.5, 29.0], "elements": "Si O Si O O Si Si O Si O O O O Si O Si O O O O Si O Si O O Si Si Si O O O O Si O O Si O O O Si O O O Si O Si O O O O O O O Si Si O O O O O O O Si Si Si O Si O O Si O O Hf Hf Hf Hf Hf O O O Hf Hf O Hf Hf O O O O O O Hf O O O O O O Hf Hf O Hf O O O O O O Hf O O O Hf O Hf O Hf Hf O O O O O Hf O Hf O O O O O Hf Hf O Hf Hf O O O O O O O O Nb O O Ce O Ce O O O O Ce Nb O O O O O O O Ce O Ce O O Ce", "tags": "1111001010010000000001011110000101010010101000101011001100011111111100112221222221112211211212121111121211121212221211212212121212211221211121221111111111111111111111111", "positions_angstrom": [[6.864, 4.738, 8.819], [8.91, 6.91, 11.7], [1.224, 5.882, 8.886], [0.811, 4.604, 13.044], [0.617, 8.298, 5.527], [5.634, 7.336, 8.208], [7.014, 4.482, 11.591], [6.863, 6.361, 8.658], [7.688, 10.213, 11.566], [8.092, 10.269, 7.604], [0.619, 5.64, 5.663], [4.773, 7.943, 9.425], [3.835, 1.949, 5.037], [0.667, 4.243, 6.493], [4.625, 6.351, 7.382], [8.202, 0.136, 6.009], [4.425, 3.103, 7.279], [7.179, 9.641, 5.197], [0.771, 4.534, 8.092], [8.822, 2.155, 8.238], [4.677, 1.736, 8.117], [5.339, 4.351, 9.241], [8.435, 2.931, 6.871], [2.325, 8.983, 9.579], [6.696, 0.526, 12.516], [4.122, 3.65, 14.156], [4.605, 3.42, 10.375], [1.352, 7.004, 6.123], [7.817, 1.752, 5.886], [5.42, 7.312, 5.036], [9.778, 3.491, 6.171], [0.517, 0.327, 10.136], [3.579, 0.453, 5.68], [0.12, 5.919, 10.052], [2.006, 3.444, 6.06], [3.31, 7.797, 10.075], [9.753, 10.49, 5.529], [1.272, 7.04, 7.757], [0.901, 7.433, 12.031], [5.799, 8.831, 5.602], [9.238, 10.114, 12.091], [2.869, 7.014, 5.575], [5.778, 3.375, 11.534], [7.788, 0.97, 8.652], [6.238, 1.427, 8.441], [0.658, 9.84, 6.025], [7.758, 4.322, 10.114], [2.009, 0.063, 5.47], [10.23, 8.434, 9.783], [0.725, 9.852, 7.634], [7.904, 0.452, 10.144], [1.656, 9.596, 15.444], [3.978, 0.544, 7.258], [3.627, 3.347, 5.883], [7.342, 7.274, 12.065], [10.293, 2.097, 12.022], [5.976, 8.555, 7.195], [4.214, 4.76, 5.284], [7.401, 4.099, 7.394], [2.85, 4.105, 15.084], [4.212, 3.601, 19.176], [1.221, 10.704, 12.748], [10.268, 7.258, 10.906], [0.824, 9.522, 9.223], [7.835, 10.57, 16.006], [4.144, 2.028, 9.631], [0.026, 0.532, 11.68], [2.627, 6.769, 14.548], [4.566, 9.791, 5.119], [4.319, 6.324, 5.779], [3.227, 4.014, 10.958], [6.432, 6.048, 11.526], [6.703, 5.134, 22.21], [9.29, 3.381, 23.309], [4.04, 10.383, 23.301], [1.423, 6.92, 19.292], [9.292, 10.381, 23.306], [8.143, 1.634, 23.734], [5.294, 6.882, 21.726], [2.572, 6.883, 21.921], [1.456, 5.134, 22.212], [5.505, 4.865, 18.423], [4.364, 4.972, 13.25], [8.58, 3.194, 19.506], [9.289, 6.88, 23.308], [5.334, 5.137, 23.685], [0.443, 5.327, 15.798], [1.821, 5.17, 20.135], [0.083, 8.636, 23.675], [0.013, 3.42, 18.884], [5.563, 3.174, 14.71], [1.456, 8.634, 22.205], [6.713, 8.574, 19.93], [8.142, 5.134, 23.736], [9.095, 1.224, 19.667], [0.083, 5.129, 23.682], [10.322, 7.683, 14.657], [0.97, 10.15, 17.787], [2.278, 0.656, 16.62], [0.04, 3.652, 16.822], [1.562, 7.245, 17.246], [6.705, 8.629, 22.206], [6.322, 6.851, 18.152], [2.569, 3.386, 21.925], [4.333, 0.954, 16.317], [5.999, 3.327, 17.305], [8.535, 3.31, 17.448], [0.045, 3.376, 21.726], [2.088, 3.323, 19.388], [7.824, 6.88, 21.915], [3.57, 7.472, 19.198], [5.29, 3.392, 21.725], [6.706, 1.634, 22.207], [2.569, 10.385, 21.913], [7.413, 10.512, 19.478], [5.332, 1.635, 23.674], [4.912, 1.731, 18.173], [0.238, 10.442, 19.639], [8.143, 8.627, 23.734], [4.861, 8.498, 16.847], [7.818, 3.386, 21.92], [2.893, 8.638, 23.732], [8.536, 7.806, 16.988], [4.04, 3.385, 23.311], [1.251, 8.711, 20.096], [1.454, 1.634, 22.207], [6.687, 1.904, 19.79], [2.893, 1.632, 23.732], [9.386, 10.224, 15.93], [0.042, 10.385, 21.721], [5.334, 8.634, 23.678], [10.489, 8.618, 16.359], [7.42, 3.431, 15.683], [2.892, 5.137, 23.742], [4.041, 6.884, 23.311], [8.289, 7.328, 18.933], [5.292, 10.38, 21.718], [1.379, 1.555, 20.142], [9.424, 3.494, 14.989], [7.24, 4.86, 19.623], [0.048, 6.879, 21.728], [7.294, 10.741, 17.532], [0.083, 1.629, 23.68], [7.816, 10.381, 21.924], [5.014, 8.403, 18.661], [3.448, 2.291, 13.507], [9.073, 9.181, 19.288], [1.032, 2.588, 13.652], [7.965, 4.391, 12.881], [6.568, 7.408, 15.761], [2.618, 6.306, 9.7], [5.092, 10.335, 18.93], [7.367, 7.259, 13.679], [1.915, 4.352, 17.564], [2.141, 8.784, 13.512], [2.485, 5.772, 16.186], [10.003, 6.443, 18.936], [3.471, 7.71, 11.679], [1.066, 2.076, 15.947], [6.839, 9.533, 15.23], [7.072, 8.708, 11.378], [2.912, 1.71, 18.222], [7.55, 5.453, 15.637], [9.47, 5.694, 14.069], [4.233, 5.681, 16.912], [5.343, 0.752, 14.158], [4.017, 9.722, 13.779], [7.438, 1.448, 15.245], [2.662, 5.628, 12.222]]}, "run_times": ["melt and quench of 2 cells with the learned potential PET-MAD, 64 runs (169 atoms): 2,095 to 5,695 s each on 4 vCPUs (AMD EPYC, Intel Xeon).", "r²SCAN relaxation, 127 runs (169 atoms): 546 to 6,864 s each on 16 vCPUs (AMD EPYC, Intel Xeon).", "HSE06 single point, 4 runs (169 atoms): 672 to 1,962 s each on 16 vCPUs (AMD EPYC, Intel Xeon).", "r²SCAN relaxation, with no result as it passed its time limit: 21,604 s on 16 vCPUs (Intel Xeon)."]}